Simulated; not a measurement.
{"formula": "AmSeS", "space_group": "P2_1/c", "property": "band gap", "method": {"name": "HSE06, without phonons or spin–orbit coupling", "program": "dft", "known_error": "In our tests HSE06 left no gap in two magnets that are measured to have one of about 1 eV or more."}, "notes": ["The calculation keeps the crystal's symmetry, so it could miss a gap that needs orbitals or charges to order, or atoms to pair.", "The remaining notes are on the crystal's structure and ground state.", "Nearly all the compounds of Am from which the hull is built are copies of like elements' compounds, so a missing competing phase is likelier than usual.", "A partly filled 5f shell has several states in r²SCAN, and a calculation can end in one that is up to 0.1 eV per atom above the lowest, with another gap and another ranking of the magnetic orders. In our tests against measurement, r²SCAN bound trivalent americium too weakly, by about 0.8 eV for each Am atom, and tetravalent by 0.4. So it can make americium divalent where it really isn't.", "The ground state's moments on americium are the spins alone, without the orbital moments that spin–orbit coupling brings. In trivalent americium, the usual kind, the orbital moment cancels the spin, so americium may really have no moment.", "r²SCAN puts the filled 5f levels of americium too high and the empty ones too low, which can close a gap, and then makes its magnetic order unreliable.", "r²SCAN can give a metal moments that are too large, or that the real one lacks, and can choose the wrong order."], "structure": {"cell": {"a": 8.386, "b": 4.029, "c": 8.008, "beta": 90.06}, "sites": [["Am", "4e", 0.2024, 0.2405, 0.3727], ["Se", "4e", 0.4991, 0.7069, 0.3789], ["S", "4e", 0.1353, 0.7451, 0.1242]], "relaxed_in": "r²SCAN", "starting_structure": "a guess, made by putting other elements into another crystal's structure, with its cell estimated from like compounds, by learned potentials and a fit to DFT's volumes"}, "values": {"band_gap_eV": 0.0}, "ground_state": {"method": "r²SCAN", "program": "dft", "energy_above_hull_meV_per_atom": 0, "band_gap_eV": 0.0, "band_gap_with_spin_orbit_eV": 0.0, "magnetic_order": "ferromagnetic"}, "notes_on_the_results": {"notes": ["Neither spin has a gap at the Fermi level in HSE06."]}, "run_times": {"this_property": ["HSE06 single point with band energies (12 atoms, 72 k-points, bands at 13 k-points, spin-polarised): 77 min on 16 vCPUs (Intel Xeon).", "HSE06 single point with band energies (12 atoms, 72 k-points, bands at 13 k-points, spin-polarised): 33 min on 32 vCPUs (Intel Xeon).", "PBEsol+U single point, 4 runs (12 atoms, 8 k-points, spin-polarised): 7 s to 2.2 min each on 4 vCPUs, summing to 3.6 min.", "PBEsol+U search for the lowest filling of the orbitals (12 atoms, 8 k-points, spin-polarised, light settings): 8.8 min on 4 vCPUs (Intel Xeon).", "Together these used 39 vCPU-hours."]}}